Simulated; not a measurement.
{"material": "amorphous Nb₆₁Si₃₉ oxide", "nominal_atomic_percent": {"Nb": 18.46, "O": 69.74, "Si": 11.8}, "how_its_cells_were_made": "The learned potential PET-MAD-S 1.6 cooled 6 melts of about 98 atoms (starting temperature 3500 to 4300 K) at 78 to 95 K/ps, with its pressure corrected to DFT's, to 45% of their starting temperature, and then to 300 K in a few ps. VASP, in r²SCAN+rVV10 without spin, then relaxed each glass's atoms and volume at 0 K. Springs kept the hot anions from pairing. So fast a quench leaves more disorder than a real glass has, and the composition may really crystallise or unmix.", "cell": "Number 1 of 6. One cell's values scatter about the glass's.", "atoms_in_the_cell": {"Nb": 18, "O": 69, "Si": 12}, "structure": {"method": "A learned potential's quench, last relaxed in r²SCAN+rVV10 by our DFT code.", "cubic_cell_side_angstrom": 11.453, "positions_angstrom": {"Nb": [[5.82, 10.37, 5.47], [10.02, 6.15, 5.09], [8.8, 5.64, 8.5], [9.67, 9.09, 9.79], [1.68, 9.19, 7.35], [0.78, 5.62, 8.05], [9.78, 10.86, 6.94], [5.17, 10.26, 2.1], [4.44, 10.41, 8.34], [8.79, 3.39, 3.11], [6.4, 2.4, 5.79], [4.43, 2.46, 9.44], [4.26, 5.36, 4.85], [1.05, 7.84, 0.39], [6.11, 5.71, 10.37], [7.9, 8.01, 1.27], [2.43, 8.38, 3.72], [6.7, 7.49, 6.87]], "O": [[11.35, 5.82, 6.27], [7.94, 4.89, 9.91], [2.44, 8.02, 10.61], [2.55, 10.53, 8.49], [8.45, 6.42, 6.57], [2.99, 6.7, 4.27], [7.23, 7.13, 11.23], [5.75, 1.55, 10.53], [0.38, 8.61, 3.61], [6.23, 11.29, 0.93], [9.16, 4.53, 4.54], [7.84, 0.02, 10.3], [5.37, 6.74, 5.94], [0.92, 1.0, 1.49], [9.26, 3.96, 7.6], [10.52, 10.99, 2.62], [3.49, 11.1, 1.41], [5.97, 9.16, 7.42], [5.96, 8.71, 1.56], [7.12, 3.83, 2.41], [7.74, 2.34, 4.54], [8.32, 9.23, 2.84], [0.1, 10.32, 7.04], [2.12, 8.95, 5.62], [8.84, 9.59, 7.83], [6.02, 10.93, 3.64], [5.74, 4.09, 5.63], [9.73, 7.28, 1.41], [10.98, 6.07, 3.46], [4.04, 9.3, 3.56], [1.19, 3.79, 7.7], [10.01, 2.02, 2.62], [9.48, 1.27, 7.08], [0.41, 6.11, 0.89], [9.57, 7.93, 4.8], [0.34, 9.46, 1.07], [3.41, 8.25, 8.16], [6.76, 0.24, 6.19], [7.5, 6.45, 2.36], [1.65, 10.58, 3.1], [2.27, 2.41, 5.64], [11.27, 8.39, 10.3], [9.16, 2.11, 9.5], [0.81, 7.65, 7.83], [7.18, 2.47, 7.58], [8.77, 9.24, 11.36], [5.32, 5.66, 3.3], [9.71, 4.58, 1.87], [3.0, 2.35, 10.36], [7.19, 8.84, 5.22], [2.27, 7.92, 1.85], [9.98, 0.88, 0.28], [5.74, 5.19, 0.71], [10.77, 5.52, 9.09], [2.86, 1.43, 3.22], [4.19, 10.48, 6.3], [9.26, 10.46, 5.15], [2.37, 5.92, 9.08], [9.09, 7.44, 9.1], [4.68, 6.91, 10.03], [3.81, 2.97, 7.66], [3.67, 3.78, 3.96], [6.75, 6.44, 8.41], [4.74, 0.71, 8.3], [5.43, 10.35, 10.02], [4.78, 1.63, 5.03], [5.25, 4.22, 9.7], [10.17, 11.05, 9.4], [2.97, 4.95, 6.27]], "Si": [[6.39, 5.3, 2.18], [0.22, 9.87, 2.64], [8.77, 2.47, 7.96], [6.29, 0.08, 10.78], [2.26, 0.36, 2.2], [3.25, 7.25, 9.42], [9.31, 0.69, 10.27], [10.74, 0.88, 1.71], [2.55, 3.48, 6.85], [10.54, 5.97, 1.88], [3.39, 2.27, 4.46], [8.6, 9.16, 4.4]]}}, "density": {"method": "The volume that VASP's r²SCAN+rVV10 gave after the learned potential's quench.", "known_error": "It was 4% from the measured density (root mean square) in 45 oxide glasses and dense films.", "g_per_cm3": 3.44}, "thermal_conductivity": {"method": "Calculated by the harmonic theory of Allen and Feldman, in r²SCAN+rVV10 without spin, by our plane-wave PAW DFT code. That relaxed the cell's atoms again at its volume, to 0.003 eV/Å, and found its force constants by perturbation theory, at 500 eV and Γ. They were interpolated to 4×4×4 wavevectors, with the long-ranged forces of the Born charges. A mode's diffusivity sums its couplings to the others by the heat flux, and we gave that sum's delta function a Gaussian's standard deviation of 1.2 meV, which is four spacings of the lower half of the modes. The modes have Bose–Einstein statistics, and the structure is frozen at every temperature. Anharmonicity, the long free paths of sound waves, any electrons' heat and a film's interfaces are left out.", "known_error": "It usually reads low, and it failed its check on films. For about 55 bulk oxide glasses at room temperature, it gave a median 0.8 of the measured value, and 0.65 to 1.1 for eight in ten. About a quarter of those were measured as diffusivities, which we multiplied by our own heat capacities. For 19 oxide and nitride films the median was 0.8 too, but that range was 0.5 to 1.6, and it predicted the changes between one laboratory's films no better than assuming none. In–Zn and In–Ga–Zn oxides read 0.45 to 0.75, and no oxide of Hf or Zr could be checked. Other temperatures are nearly unchecked, and the cold values can be much lower still, as Si₃N₄'s was at 100 K.", "cautions": ["Some of these results are doubtful; see the notes after them."], "at_300_k_w_per_m_k": 0.71, "along_x_y_and_z_at_300_k_w_per_m_k": [0.725, 0.702, 0.703], "by_temperature_w_per_m_k": {"100 K": 0.382, "150 K": 0.509, "200 K": 0.596, "250 K": 0.66, "300 K": 0.71, "400 K": 0.779, "500 K": 0.823, "600 K": 0.851}, "notes_on_the_results": {"cautions": ["In this cell, some interpolated modes away from Γ are imaginary, and are left out."]}}, "dielectric_response": {"method": "Perturbation theory in r²SCAN+rVV10 by our DFT code, on a shifted 2×2×2 mesh, with the ions' part from the harmonic modes at Γ. One soft mode can dominate that part in a cell.", "known_error": "These weren't themselves checked against measurements. In 356 oxide cells both constants were a median 2% above those of a method in VASP, whose static constant erred by about 25% against measured oxides. That one was 1.6 to 1.8 times too high for five of nine films with much La or Zr, and only 0.4 to 0.6 of the four highest measured constants, those of Nb₂O₅, SrTa₂O₆, LaLuO₃ and a bismuth borate.", "electronic_dielectric_constant": 3.42, "static_dielectric_constant": 12.8, "mean_born_charges_e": {"Nb": 5.72, "O": -2.15, "Si": 3.8}}, "run_times": ["r²SCAN+rVV10 relaxation, perturbation theory with a field and Allen–Feldman sums in our DFT code (99 atoms): 670 s on 16 vCPUs (AMD EPYC)."]}